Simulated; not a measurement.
{"formula": "La3YPd12", "space_group": "P4/mmm", "property": "Bader charges", "method": {"name": "r²SCAN, with Bader's analysis of the density", "program": "our DFT code", "known_error": "In our tests on over 100 crystals, our DFT code's and VASP's mean charges of an element differed by 0.01 e in the median, and by about 0.3 e at most, in perchlorates, where our DFT code's match a calculation with all the electrons."}, "notes": ["Sites are numbered by element in the order of the structure's list, and are given only where an element's atoms differ by 0.05 e or more.", "A Bader charge is not an oxidation state: in a salt it's usually smaller, and in an alloy it also counts how the atoms share the space.", "Our own script averages the atoms' charges, and gives any maximum of the density on a bond between two like atoms of a non-metal or metalloid to those atoms.", "Electrons between the atoms, as in an electride, count as an atom's unless the density has a maximum there."], "values": {"mean_charges_e": {"La": 1.47, "Y": 1.74, "Pd": -0.51}, "charges_of_unlike_sites_e": {"Pd1": -0.49, "Pd2": -0.55, "Pd3": -0.5, "Pd4": -0.48, "Pd5": -0.55}, "mean_basin_volumes_Å3": {"La": 18.0, "Y": 13.4, "Pd": 18.6}}, "structure": {"cell": {"a": 4.177, "c": 16.679}, "sites": [["La", "1a", 0, 0, 0], ["La", "2g", 0, 0, 0.2544], ["Y", "1b", 0, 0, 0.5], ["Pd", "1c", 0.5, 0.5, 0], ["Pd", "1d", 0.5, 0.5, 0.5], ["Pd", "2h", 0.5, 0.5, 0.2529], ["Pd", "4i", 0, 0.5, 0.1265], ["Pd", "4i", 0, 0.5, 0.3801]], "relaxed_in": "r²SCAN", "starting_structure": "a calculated one from the Alexandria database"}, "ground_state": {"method": "r²SCAN", "program": "our DFT code", "energy_above_hull_meV_per_atom": 1, "magnetic_order": "none"}, "run_times": {"this_property": ["Our DFT code, r²SCAN single point with Bader charges (16 atoms, 726 k-points): 14 s on 16 vCPUs (AMD EPYC)."]}}